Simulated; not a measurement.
{"formula": "TlBr", "space_group": "Pm-3m", "property": "the optical frequencies, with the atoms that move in each", "method": {"name": "lattice dynamics at Γ, starting from the crystal as relaxed in SCAN", "program": "VASP 6.6.1", "run_in": "SCAN", "as_run": ["VASP calculated the vibrations at Γ from displacements in SCAN, for the relaxed crystal."], "in_general": "The harmonic frequencies at the zone centre of the primitive cell are calculated in the ground state's own method and magnetic order, for a metal or an insulator. They leave out the longitudinal shift, anharmonicity and the rest of the zone, so they can't show that a crystal is stable. Against 15 or more crystals' measurements, r²SCAN's and HSE06's highest frequency was typically 2 or 3% off, more if soft. Our DFT code gives the force constants, or VASP the forces on displaced atoms, from which our own scripts take them. The scripts impose the crystal's symmetry and the acoustic sum rule, and find the modes."}, "notes": ["VASP calculated the vibrations at Γ from displacements in SCAN, for the relaxed crystal."], "structure": {"cell": {"a": 3.976}, "sites": [["Tl", "1a", 0, 0, 0], ["Br", "1b", 0.5, 0.5, 0.5]], "relaxed_in": "SCAN", "starting_structure": "a measured one from the Crystallography Open Database"}, "values": {"lowest_optical_vibration_at_Γ_in_cm⁻¹": 33, "highest_vibration_at_Γ_without_the_longitudinal_shift_in_cm⁻¹": 33}, "notes_on_the_results": {"notes": ["Optical vibrations at Γ in cm⁻¹: 33 (×3). Its kinetic energy is 72% Br and 28% Tl. In a polar crystal these are the transverse frequencies.", "Each element's frequency in cm⁻¹, if one of its atoms moved in every primitive cell, all in step, with the other atoms held, as a root mean square over sites and directions: Tl 17 and Br 28. That leaves out the forces between an atom and its own copies, the nearest 4.0 Å away, so an atom that moved alone could be far faster. The root mean square of all the frequencies at Γ, with the three acoustic ones as zero, is 23 cm⁻¹."]}, "run_times": {"this_calculation": ["VASP, SCAN forces in one displaced cell for Γ phonons, 2 runs (2 atoms, 256 k-points): 26 to 28 s each on 16 vCPUs (AMD EPYC)."]}}